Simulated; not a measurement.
{"material": "I4/m Nb₅Se₄(110) on P6₃/mmc AuSn(10-10)", "family": "joints between two conductors", "design": {"substrate": "AuSn", "film": "Nb5Se4", "fit": 1}, "method": "One abrupt interface between two stoichiometric slabs in vacuum, at 0 K, with the film strained to the substrate. Indices are on the axes of each space group's standard setting. Each crystal was relaxed beforehand in r²SCAN+rVV10 in VASP. The learned potential PET-MAD ranked its faces and endings, and with D3 chose the arrangement, and but for magnetic metals and some other magnets set the film's thinning and inner displacements and each slab's far face, which DFT holds as they are. r²SCAN+rVV10 in our DFT code (PAW, 480 eV, dipole correction) relaxed up to 6 Å on each side of the interface, and the same atoms of each slab alone, for up to three pairs of endings. The values are those of the pair with the highest work of separation less the cost of its two cuts, which is the potential's less what the bare slabs gain in DFT.", "check_against_measurements": {"summary": "The works were compared with published values for 30 pairs. The 6 pairs of solid elements, whose values rest on estimated surface energies, were 0.27 J/m² off (root mean square), but the 24 of a metal on a carbide, nitride or boride, mostly measured as liquid drops and then raised by 28% (the median by which the solid metals' calculated surface energies exceed their liquids' measured surface tensions), were 1.3 J/m² too high on average, and their differences hardly beat predicting none (1.15 against 1.26 J/m²). The work functions of 41 faces, nearly all of elements, were 0.31 eV off, and 0.11 eV too low on average. Works between other compounds, and the distance, are unchecked. About a fifth of the library was added after this comparison: most of its magnets, ordered alloys and semimetals, every crystal of over 24 atoms, and those with Pr, Nd or a noble gas.", "properties": {"work of separation": {"bar": "missed, with an error in a change of 1.18 J/m², against a bar of 0.45 and 1.44 for predicting no change", "least_change_taken_as_resolved": "1.45 J/m²"}, "contact potential": {"bar": "missed, with an error in a change of 0.41 eV, against a bar of 0.30 and 0.82 for predicting no change", "least_change_taken_as_resolved": "0.45 eV"}}}, "warnings": ["Nothing tests how far the two crystals would react in time, or whether this interface could be grown. Other faces, endings or oxygen contents can give very different values."], "substrate": {"formula": "AuSn", "space_group": "P6_3/mmc", "lattice_lengths_A": [4.334, 4.334, 5.586], "face": "(10-10)", "cells_in_the_ending": 1, "outer_planes_before_relaxing": "Sn, Au₂ at 1.3 Å, Sn at 2.5 Å", "on_the_relaxed_bare_face": "each element's outermost atom lies at a depth of 0.0 Å for Sn and 1.2 Å for Au", "bare_work_function_eV": 4.37}, "film": {"formula": "Nb5Se4", "space_group": "I4/m", "lattice_lengths_A": [9.904, 9.904, 3.444], "face": "(110)", "cells_in_the_ending": 1, "outer_planes_before_relaxing": "NbSe, Se at 0.8 Å, Nb at 1.9 Å, Nb at 2.4 Å", "on_the_relaxed_bare_face": "each element's outermost atom lies at a depth of 0.0 Å for Se and 0.8 Å for Nb", "note": "The lattice lengths are the unstrained crystal's, and the bare levels the strained film's.", "bare_work_function_eV": 3.92}, "fit": "2 cells of Nb₅Se₄(110) on 2 of AuSn(10-10), with [1-1-1] along [1-21-3], in 48.4 Å² and 68 atoms; the film is strained by +2.6% and −2.2% in the plane and −0.2% along its normal", "values": {"work_of_separation_J_per_m2": 0.91, "shortest_distance_across_A": 2.84, "contact_potential_eV": -0.45}, "standard_errors": {}, "definitions": {"work_of_separation_J_per_m2": "The energy to part the interface into two relaxed slabs, with the film still strained.", "shortest_distance_across_A": "The shortest distance between an atom of the substrate and one of the film.", "contact_potential_eV": "The film's work function less the substrate's, on the bare faces that join."}, "search": ["the learned potential PET-MAD, with D3's dispersion, relaxed 32 placings, and has a work of separation of 1.11 J/m² for this one", "AuSn ends, before relaxing and in one cell of its face, in Sn, Au₂ at 1.3 Å, Sn at 2.5 Å", "Nb₅Se₄ ends, before relaxing and in one cell of its face, in NbSe, Se at 0.8 Å, Nb at 1.9 Å, Nb at 2.4 Å"], "other_endings": [], "bonding": "shortest distance across 2.84 Å (Se–Sn, the film's atom first); contacts within 1.17 times their covalent radii and 0.7 Å of both atoms' shortest: Se–Sn 2.1 per nm² at 2.84 Å, Nb–Sn 2.1 per nm² at 2.86 Å, Nb–Au 2.1 per nm² at 2.87 Å", "structure": {"cell_A": [[4.334, 5.586, 0.0], [-4.334, 5.586, 0.0], [0.0, 0.0, 40.32]], "symbols": "Sn Au Au Sn Sn Au Au Sn Sn Au Au Sn Sn Au Au Sn Sn Au Au Sn Sn Au Au Sn Sn Au Au Sn Sn Au Au Sn Se Nb Se Nb Nb Nb Se Nb Se Se Nb Se Nb Nb Nb Se Nb Se Se Nb Se Nb Nb Nb Se Nb Se Se Nb Se Nb Nb Nb Se Nb Se", "substrate_atoms": 32, "positions_from_the_learned_potential_A": [[0.02, 1.4, 6.59], [-2.15, 5.58, 7.74], [-2.15, 8.39, 7.73], [0.02, 9.77, 8.84], [-2.17, 6.98, 10.23], [-4.33, 5.59, 11.39], [0.0, 2.79, 11.39], [2.17, 4.19, 12.64], [0.0, 1.4, 13.89], [-2.15, 5.6, 15.09], [-2.16, 8.38, 15.14], [-0.01, 9.86, 16.27], [-2.33, 7.06, 17.66], [4.27, 5.53, 18.8], [-0.22, 2.42, 19.81], [1.95, 4.12, 19.58], [0.02, 6.98, 6.59], [2.18, 5.58, 7.74], [-2.15, 2.8, 7.73], [0.02, 4.19, 8.84], [2.17, 6.98, 10.23], [0.0, 5.59, 11.39], [0.0, 8.38, 11.39], [-2.17, 4.19, 12.64], [0.0, 6.98, 13.89], [2.15, 5.61, 15.07], [2.16, 8.38, 15.18], [0.01, 4.16, 16.28], [2.17, 6.99, 17.68], [-0.12, 5.59, 18.55], [-0.02, 8.35, 18.74], [-2.17, 4.35, 19.84], [-2.85, 6.18, 33.73], [1.03, 9.18, 33.31], [0.61, 6.61, 32.98], [-1.22, 5.21, 31.78], [-1.87, 2.48, 31.32], [-0.37, 8.1, 30.91], [-2.22, 6.67, 29.75], [-2.63, 4.12, 29.14], [1.19, 7.07, 28.98], [-1.74, 4.82, 26.76], [2.08, 7.77, 26.62], [-0.47, 8.02, 25.98], [-2.34, 6.6, 24.87], [-0.8, 1.05, 24.42], [0.72, 6.69, 23.98], [-1.14, 5.29, 22.85], [-3.7, 5.48, 22.19], [0.07, 8.44, 22.07], [-0.68, 3.39, 33.73], [3.19, 6.38, 33.31], [2.77, 3.82, 32.98], [0.95, 2.42, 31.78], [-4.03, 5.27, 31.32], [1.8, 5.31, 30.91], [-0.05, 3.88, 29.75], [-0.46, 1.33, 29.14], [-0.97, 9.86, 28.98], [0.43, 2.03, 26.76], [-0.08, 10.56, 26.62], [1.69, 5.23, 26.01], [-0.16, 3.78, 24.87], [1.32, 9.45, 24.39], [2.84, 3.92, 23.97], [1.01, 2.45, 22.82], [-1.59, 2.75, 22.29], [2.29, 5.69, 22.06]], "relaxed_positions_A": [[0.02, 1.4, 6.59], [-2.15, 5.58, 7.74], [-2.15, 8.39, 7.73], [0.02, 9.77, 8.84], [-2.17, 6.98, 10.23], [-4.33, 5.59, 11.39], [0.0, 2.79, 11.39], [2.17, 4.19, 12.64], [0.0, 1.4, 13.89], [-2.11, 5.65, 15.12], [-2.2, 8.42, 15.08], [-0.01, 9.82, 16.17], [-2.25, 7.27, 17.66], [4.26, 5.75, 18.45], [-0.18, 2.72, 19.56], [2.03, 4.33, 19.75], [0.02, 6.98, 6.59], [2.18, 5.58, 7.74], [-2.15, 2.8, 7.73], [0.02, 4.19, 8.84], [2.17, 6.98, 10.23], [0.0, 5.59, 11.39], [0.0, 8.38, 11.39], [-2.17, 4.19, 12.64], [0.0, 6.98, 13.89], [2.12, 5.65, 15.12], [2.17, 8.42, 15.1], [-0.01, 4.17, 16.38], [2.16, 7.36, 17.73], [-0.01, 5.77, 18.54], [-0.06, 8.57, 18.85], [-2.19, 4.57, 19.78], [-1.7, 5.89, 33.93], [2.18, 8.88, 33.5], [1.76, 6.32, 33.17], [-0.06, 4.92, 31.98], [-0.71, 2.18, 31.52], [0.79, 7.81, 31.1], [-1.07, 6.38, 29.94], [-1.47, 3.83, 29.33], [2.35, 6.78, 29.18], [-0.58, 4.53, 26.96], [3.24, 7.47, 26.82], [0.68, 7.74, 26.05], [-1.19, 6.24, 25.01], [0.32, 0.79, 24.63], [1.9, 6.28, 24.1], [-0.04, 4.91, 22.91], [-2.7, 5.25, 22.5], [1.28, 8.17, 22.23], [0.47, 3.09, 33.93], [4.35, 6.09, 33.5], [3.93, 3.53, 33.17], [2.1, 2.13, 31.98], [-2.88, 4.98, 31.52], [2.95, 5.01, 31.1], [1.1, 3.59, 29.94], [0.69, 1.04, 29.33], [0.18, 9.57, 29.18], [1.58, 1.74, 26.96], [1.07, 10.27, 26.82], [2.82, 4.92, 26.18], [0.95, 3.52, 25.03], [2.5, 9.1, 24.54], [3.96, 3.72, 24.08], [2.17, 2.18, 22.97], [-0.38, 2.28, 22.38], [3.34, 5.34, 22.06]], "largest_force_eV_per_A": 0.076}, "run_times": ["structure search with the learned potential PET-MAD and D3 (68 atoms): 164 s on 16 vCPUs (AMD EPYC).", "r²SCAN+rVV10 relaxation of a slab in our DFT code, 4 runs (32 to 68 atoms): 43 to 771 s each on 16 vCPUs (AMD EPYC, Intel Xeon).", "r²SCAN+rVV10 single point of a slab in our DFT code, 3 runs (32 to 68 atoms): 57 to 229 s each on 16 vCPUs (AMD EPYC, Intel Xeon)."]}